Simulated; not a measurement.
{"series": "Responses to fields and strains: GaN with 4 Li on cation sites and 8 X on cation sites, in a cell of 48 formula units, stress-free", "what_changes": "the element X", "about": "These values are gathered from the members' own records, and the series may have further members that aren't given here. A pair of members is compared in the methods that have both. The methods disagree on it if two put it in opposite orders, each by more than any stated margin, and it's otherwise too close to tell if one is within that margin. Signs are counted likewise. A percentage is null where the mean size is within the margin. Agreement between methods doesn't show that they're right.", "quantities": [{"quantity": "the wurtzite phase's static permittivity along c", "methods_and_checks": ["DFT, for one domain at 0 K, from structures that the learned potential PET-MAD proposed. Each functional has its own relaxations. Against measurements, the static permittivity of stress-free cells in r²SCAN+rVV10 had errors of +0 to +1% (2 values) in GaN."], "members": [{"member": "Ti", "r²SCAN+rVV10": 12.47, "r²SCAN": 12.56, "PBEsol": 13.36, "LDA": 12.95, "HSE06": 12.18}, {"member": "Zr", "r²SCAN+rVV10": 13.45, "r²SCAN": 13.42, "PBEsol": 14.31, "LDA": 14.07, "HSE06": 13.06}, {"member": "Hf", "r²SCAN+rVV10": 12.32, "r²SCAN": 12.31, "PBEsol": 13.08, "LDA": 12.76, "HSE06": 12.07}, {"member": "Si", "r²SCAN+rVV10": 10.31, "r²SCAN": 10.39, "PBEsol": 10.95, "LDA": 10.54, "HSE06": 10.11}], "agreement": {"margin": 0.05, "all methods": {"on_each_member's_sign": {"agree": 4, "disagree": 0}, "on_each_pair's_order": {"agree": 6, "disagree": 0}}, "r²SCAN against r²SCAN+rVV10": {"on_each_member's_sign": {"agree": 4, "disagree": 0}, "on_each_pair's_order": {"agree": 6, "disagree": 0}, "mean_difference": 0.0325, "mean_absolute_difference_as_percent_of_the_mean_size": 0.4, "mean_absolute_difference_in_changes_between_members_as_percent_of_their_mean_size": 4.7}, "PBEsol against r²SCAN+rVV10": {"on_each_member's_sign": {"agree": 4, "disagree": 0}, "on_each_pair's_order": {"agree": 6, "disagree": 0}, "mean_difference": 0.787, "mean_absolute_difference_as_percent_of_the_mean_size": 6.5, "mean_absolute_difference_in_changes_between_members_as_percent_of_their_mean_size": 8.9}, "LDA against r²SCAN+rVV10": {"on_each_member's_sign": {"agree": 4, "disagree": 0}, "on_each_pair's_order": {"agree": 6, "disagree": 0}, "mean_difference": 0.442, "mean_absolute_difference_as_percent_of_the_mean_size": 3.6, "mean_absolute_difference_in_changes_between_members_as_percent_of_their_mean_size": 12.6}, "HSE06 against r²SCAN+rVV10": {"on_each_member's_sign": {"agree": 4, "disagree": 0}, "on_each_pair's_order": {"agree": 6, "disagree": 0}, "mean_difference": -0.283, "mean_absolute_difference_as_percent_of_the_mean_size": 2.3, "mean_absolute_difference_in_changes_between_members_as_percent_of_their_mean_size": 6.4}}}, {"quantity": "the wurtzite phase's e33, in C/m²", "methods_and_checks": ["DFT, for one domain at 0 K, from structures that the learned potential PET-MAD proposed. Each functional has its own relaxations. This quantity wasn't checked against measurements in GaN."], "members": [{"member": "Ti", "r²SCAN+rVV10": 1.07, "r²SCAN": 0.98, "PBEsol": 1.06, "LDA": 1.15, "HSE06": 0.98}, {"member": "Zr", "r²SCAN+rVV10": 1.77, "r²SCAN": 1.64, "PBEsol": 1.77, "LDA": 1.94, "HSE06": 1.68}, {"member": "Hf", "r²SCAN+rVV10": 1.59, "r²SCAN": 1.47, "PBEsol": 1.56, "LDA": 1.69, "HSE06": 1.54}, {"member": "Si", "r²SCAN+rVV10": 0.8, "r²SCAN": 0.73, "PBEsol": 0.78, "LDA": 0.85, "HSE06": 0.77}], "agreement": {"margin": 0.015, "all methods": {"on_each_member's_sign": {"agree": 4, "disagree": 0}, "on_each_pair's_order": {"agree": 6, "disagree": 0}}, "r²SCAN against r²SCAN+rVV10": {"on_each_member's_sign": {"agree": 4, "disagree": 0}, "on_each_pair's_order": {"agree": 6, "disagree": 0}, "mean_difference": -0.103, "mean_absolute_difference_as_percent_of_the_mean_size": 7.8, "mean_absolute_difference_in_changes_between_members_as_percent_of_their_mean_size": 6.1}, "PBEsol against r²SCAN+rVV10": {"on_each_member's_sign": {"agree": 4, "disagree": 0}, "on_each_pair's_order": {"agree": 6, "disagree": 0}, "mean_difference": -0.015, "mean_absolute_difference_as_percent_of_the_mean_size": 1.1, "mean_absolute_difference_in_changes_between_members_as_percent_of_their_mean_size": 2.9}, "LDA against r²SCAN+rVV10": {"on_each_member's_sign": {"agree": 4, "disagree": 0}, "on_each_pair's_order": {"agree": 6, "disagree": 0}, "mean_difference": 0.1, "mean_absolute_difference_as_percent_of_the_mean_size": 7.6, "mean_absolute_difference_in_changes_between_members_as_percent_of_their_mean_size": 11.1}, "HSE06 against r²SCAN+rVV10": {"on_each_member's_sign": {"agree": 4, "disagree": 0}, "on_each_pair's_order": {"agree": 6, "disagree": 0}, "mean_difference": -0.065, "mean_absolute_difference_as_percent_of_the_mean_size": 5.0, "mean_absolute_difference_in_changes_between_members_as_percent_of_their_mean_size": 6.4}}}, {"quantity": "the wurtzite phase's d33 with its plane clamped, in pm/V", "methods_and_checks": ["DFT, for one domain at 0 K, from structures that the learned potential PET-MAD proposed. Each functional has its own relaxations. This quantity wasn't checked against measurements in GaN."], "members": [{"member": "Ti", "r²SCAN+rVV10": 3.55, "r²SCAN": 3.28, "PBEsol": 3.74, "LDA": 3.85, "HSE06": 3.23}, {"member": "Zr", "r²SCAN+rVV10": 7.14, "r²SCAN": 6.6, "PBEsol": 7.65, "LDA": 8.01, "HSE06": 6.8}, {"member": "Hf", "r²SCAN+rVV10": 6.2, "r²SCAN": 5.69, "PBEsol": 6.45, "LDA": 6.64, "HSE06": 6.02}, {"member": "Si", "r²SCAN+rVV10": 2.08, "r²SCAN": 1.93, "PBEsol": 2.16, "LDA": 2.19, "HSE06": 2.02}], "agreement": {"margin": 0.05, "all methods": {"on_each_member's_sign": {"agree": 4, "disagree": 0}, "on_each_pair's_order": {"agree": 6, "disagree": 0}}, "r²SCAN against r²SCAN+rVV10": {"on_each_member's_sign": {"agree": 4, "disagree": 0}, "on_each_pair's_order": {"agree": 6, "disagree": 0}, "mean_difference": -0.367, "mean_absolute_difference_as_percent_of_the_mean_size": 7.7, "mean_absolute_difference_in_changes_between_members_as_percent_of_their_mean_size": 7.9}, "PBEsol against r²SCAN+rVV10": {"on_each_member's_sign": {"agree": 4, "disagree": 0}, "on_each_pair's_order": {"agree": 6, "disagree": 0}, "mean_difference": 0.258, "mean_absolute_difference_as_percent_of_the_mean_size": 5.4, "mean_absolute_difference_in_changes_between_members_as_percent_of_their_mean_size": 7.6}, "LDA against r²SCAN+rVV10": {"on_each_member's_sign": {"agree": 4, "disagree": 0}, "on_each_pair's_order": {"agree": 6, "disagree": 0}, "mean_difference": 0.43, "mean_absolute_difference_as_percent_of_the_mean_size": 9.1, "mean_absolute_difference_in_changes_between_members_as_percent_of_their_mean_size": 13.6}, "HSE06 against r²SCAN+rVV10": {"on_each_member's_sign": {"agree": 4, "disagree": 0}, "on_each_pair's_order": {"agree": 6, "disagree": 0}, "mean_difference": -0.225, "mean_absolute_difference_as_percent_of_the_mean_size": 4.7, "mean_absolute_difference_in_changes_between_members_as_percent_of_their_mean_size": 5.5}}}, {"quantity": "the wurtzite phase's thickness coupling kt², in %", "methods_and_checks": ["DFT, for one domain at 0 K, from structures that the learned potential PET-MAD proposed. Each functional has its own relaxations. This quantity wasn't checked against measurements in GaN."], "members": [{"member": "Ti", "r²SCAN+rVV10": 3.3, "r²SCAN": 2.8, "PBEsol": 3.2, "LDA": 3.7, "HSE06": 2.8}, {"member": "Zr", "r²SCAN+rVV10": 9.6, "r²SCAN": 8.4, "PBEsol": 9.7, "LDA": 11.1, "HSE06": 9.0}, {"member": "Hf", "r²SCAN+rVV10": 8.3, "r²SCAN": 7.1, "PBEsol": 8.0, "LDA": 9.0, "HSE06": 8.0}, {"member": "Si", "r²SCAN+rVV10": 1.8, "r²SCAN": 1.5, "PBEsol": 1.7, "LDA": 2.0, "HSE06": 1.7}], "agreement": {"margin": 0.15, "all methods": {"on_each_member's_sign": {"agree": 4, "disagree": 0}, "on_each_pair's_order": {"agree": 6, "disagree": 0}}, "r²SCAN against r²SCAN+rVV10": {"on_each_member's_sign": {"agree": 4, "disagree": 0}, "on_each_pair's_order": {"agree": 6, "disagree": 0}, "mean_difference": -0.8, "mean_absolute_difference_as_percent_of_the_mean_size": 13.9, "mean_absolute_difference_in_changes_between_members_as_percent_of_their_mean_size": 12.0}, "PBEsol against r²SCAN+rVV10": {"on_each_member's_sign": {"agree": 4, "disagree": 0}, "on_each_pair's_order": {"agree": 6, "disagree": 0}, "mean_difference": -0.1, "mean_absolute_difference_as_percent_of_the_mean_size": 2.6, "mean_absolute_difference_in_changes_between_members_as_percent_of_their_mean_size": 4.2}, "LDA against r²SCAN+rVV10": {"on_each_member's_sign": {"agree": 4, "disagree": 0}, "on_each_pair's_order": {"agree": 6, "disagree": 0}, "mean_difference": 0.7, "mean_absolute_difference_as_percent_of_the_mean_size": 12.2, "mean_absolute_difference_in_changes_between_members_as_percent_of_their_mean_size": 14.8}, "HSE06 against r²SCAN+rVV10": {"on_each_member's_sign": {"agree": 4, "disagree": 0}, "on_each_pair's_order": {"agree": 6, "disagree": 0}, "mean_difference": -0.375, "mean_absolute_difference_as_percent_of_the_mean_size": 6.5, "mean_absolute_difference_in_changes_between_members_as_percent_of_their_mean_size": 6.0}}}, {"quantity": "the wurtzite phase's C33, in GPa", "methods_and_checks": ["DFT, for one domain at 0 K, from structures that the learned potential PET-MAD proposed. Each functional has its own relaxations. Against measurements, the stiffness of stress-free cells in r²SCAN+rVV10 had errors of −2 to +5% (5 values) in GaN."], "members": [{"member": "Ti", "r²SCAN+rVV10": 300.0, "r²SCAN": 299.0, "PBEsol": 282.0, "LDA": 298.0, "HSE06": 302.0}, {"member": "Zr", "r²SCAN+rVV10": 248.0, "r²SCAN": 248.0, "PBEsol": 231.0, "LDA": 243.0, "HSE06": 247.0}, {"member": "Hf", "r²SCAN+rVV10": 257.0, "r²SCAN": 258.0, "PBEsol": 242.0, "LDA": 254.0, "HSE06": 255.0}, {"member": "Si", "r²SCAN+rVV10": 385.0, "r²SCAN": 380.0, "PBEsol": 362.0, "LDA": 387.0, "HSE06": 382.0}], "agreement": {"margin": 1.5, "all methods": {"on_each_member's_sign": {"agree": 4, "disagree": 0}, "on_each_pair's_order": {"agree": 6, "disagree": 0}}, "r²SCAN against r²SCAN+rVV10": {"on_each_member's_sign": {"agree": 4, "disagree": 0}, "on_each_pair's_order": {"agree": 6, "disagree": 0}, "mean_difference": -1.25, "mean_absolute_difference_as_percent_of_the_mean_size": 0.6, "mean_absolute_difference_in_changes_between_members_as_percent_of_their_mean_size": 4.2}, "PBEsol against r²SCAN+rVV10": {"on_each_member's_sign": {"agree": 4, "disagree": 0}, "on_each_pair's_order": {"agree": 6, "disagree": 0}, "mean_difference": -18.2, "mean_absolute_difference_as_percent_of_the_mean_size": 6.1, "mean_absolute_difference_in_changes_between_members_as_percent_of_their_mean_size": 5.5}, "LDA against r²SCAN+rVV10": {"on_each_member's_sign": {"agree": 4, "disagree": 0}, "on_each_pair's_order": {"agree": 6, "disagree": 0}, "mean_difference": -2.0, "mean_absolute_difference_as_percent_of_the_mean_size": 1.0, "mean_absolute_difference_in_changes_between_members_as_percent_of_their_mean_size": 4.8}, "HSE06 against r²SCAN+rVV10": {"on_each_member's_sign": {"agree": 4, "disagree": 0}, "on_each_pair's_order": {"agree": 6, "disagree": 0}, "mean_difference": -1.0, "mean_absolute_difference_as_percent_of_the_mean_size": 0.7, "mean_absolute_difference_in_changes_between_members_as_percent_of_their_mean_size": 3.5}}}]}